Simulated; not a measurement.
{"formula": "ScVAs", "space_group": "Pnma", "property": "magnetic moments under pressure", "method": {"name": "r²SCAN, from cells of slightly less and more volume with the shape and atoms relaxed, at 0 K", "program": "dft", "known_error": "In our tests of r²SCAN on three strongly magnetic metals, the net moment's fall with pressure was within 12% of the measured one in two of them, but three times too small in YFe₂, and in 29 crystals whose d ln m/d ln V was 1 or more, another meta-GGA found no magnetic order in half, and typically differed by a factor of two in the rest."}, "notes": ["r²SCAN can give V, Cr or Mn moments that are too large, or that the real metal lacks, and may then make it far too soft. In one test, on ten metals in which a third or more of the atoms were of those elements and had at least 1 μB, three bulk moduli were 24 to 43% below the measured ones, and the rest within 18%."], "caution": "The crystal's structure or ground state is in some doubt; see the notes after the results.", "structure": {"cell": {"a": 6.776, "b": 3.641, "c": 8.076}, "sites": [["Sc", "4c", 0.0506, 0.25, 0.1631], ["V", "4c", 0.1189, 0.25, 0.5511], ["As", "4c", 0.2515, 0.25, 0.8577]], "relaxed_in": "r²SCAN", "starting_structure": "a calculated one from the Alexandria database"}, "values": {"log_moment_slope_with_log_volume": 5.75, "hydrostatic_bulk_modulus_GPa": 114}, "ground_state": {"method": "r²SCAN", "program": "dft", "energy_above_hull_meV_per_atom": 75, "magnetic_order": "antiferromagnetic"}, "notes_on_the_results": {"notes": ["With 2% less and more volume (steps of 0.02 in ln V), and the shape and atoms relaxed, in the same magnetic order, the pressure changes by +2.40 and −2.17 GPa, which is a bulk modulus of 114 GPa. Each 1% of volume changes a by 0.26%, b by 0.48% and c by 0.26%.", "The integral of the spin density's size, which is 0.44 μB per atom, changes by −11.81% when squeezed and by +11.19% when stretched, so d ln m/d ln V is 5.75.", "The remaining notes are on the crystal's structure and ground state.", "Only some starts reach its moments, and DFT often gives such a metal moments that the real one lacks, so this one's may not be real."]}, "run_times": {"this_property": ["r²SCAN relaxation in a fixed cell, 8 runs (12 atoms, 440 k-points, spin-polarised): from 23 s (1 step) to 2.7 min (4 steps) on 16 vCPUs, summing to 13 min."]}}